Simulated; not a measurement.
{"formula": "Y2Pt4Ga3Al", "space_group": "P-4m2", "property": "relaxed structure and formation energy", "method": {"name": "r²SCAN", "program": "our DFT code", "known_error": "On alloys and other crystals with few anions or none in our tests, it missed measured formation enthalpies by 0.05 eV per atom and volumes by 1.5% on average. Its competing phases and elements may have used any of our builds. Put on one zero, their energies agreed within 0.13 meV per atom in nine of ten, but about one magnetic run in fifty ended in another state."}, "notes": ["A learned potential took the relaxation's first steps, and DFT finished it. No distortion of lower symmetry was looked for, except any that an order of spins or orbitals brings, so the crystal may be unstable against one.", "The values with spin–orbit coupling rest on a further run, with no atom moved. All the others leave it out. In our tests on six compounds, our DFT code and VASP differed by 0.01 eV per atom on average in the coupling's effect on the formation energy.", "The hull is built from a list of measured and predicted phases of these elements, in the same method. Most of those were relaxed by a learned potential and then loosely by DFT, which in a few left the potential's cell as it was.", "In our tests the cohesive energies of 22 transition metals missed by 0.4 eV per atom on average, and a compound carries its elements' errors in proportion.", "The states at the Fermi level are averaged over about 0.1 eV.", "A label such as Pt1 counts that element's sites, in the structure's order.", "The formation energy is relative to hcp Y (ferromagnetic in r²SCAN, unlike the real metal; the moments lower that metal by about 40 meV per Y atom), fcc Pt, α-Ga and fcc Al.", "Our list of phases has no other structure of this formula, so none was compared."], "structure": {"cell": {"a": 4.105, "c": 10.81}, "sites": [["Y", "2g", 0, 0.5, 0.2516], ["Pt", "1a", 0, 0, 0], ["Pt", "1b", 0.5, 0.5, 0], ["Pt", "2g", 0, 0.5, 0.6379], ["Ga", "1c", 0.5, 0.5, 0.5], ["Ga", "2g", 0, 0.5, 0.865], ["Al", "1d", 0, 0, 0.5]], "relaxed_in": "r²SCAN", "before_relaxation": {"source": "a calculated one from the Alexandria database", "space_group": "P-4m2", "cell": {"a": 4.11, "c": 11.021}, "sites": [["Y", "2g", 0, 0.5, 0.2485], ["Pt", "1a", 0, 0, 0], ["Pt", "1b", 0.5, 0.5, 0], ["Pt", "2g", 0, 0.5, 0.6383], ["Ga", "1c", 0.5, 0.5, 0.5], ["Ga", "2g", 0, 0.5, 0.8643], ["Al", "1d", 0, 0, 0.5]]}}, "values": {"formation_energy_eV_per_atom": -1.09, "energy_above_hull_meV_per_atom": 28, "cohesive_energy_eV_per_atom": 5.4, "band_gap_eV": 0.0, "states_at_fermi_level_per_eV_per_atom": 0.55, "unenhanced_sommerfeld_coefficient_mJ_per_K2_per_mol_of_atoms": 1.31, "density_g_per_cm3": 10.89, "volume_Å3_per_atom": 18.22, "magnetic_order": "none", "formation_energy_with_spin_orbit_eV_per_atom": -1.076, "band_gap_with_spin_orbit_eV": 0.0, "states_at_fermi_level_with_spin_orbit_per_eV_per_atom": 0.51, "dimensions_of_bonding": 3, "is_polar": false, "nearest_neighbours_Å": {"Pt–Ga": 2.46, "Pt–Al": 2.54, "Y–Pt": 3.14}, "neighbours": {"Y": "8 Pt (4 at 3.14 and 4 at 3.41 Å), 6 Ga (4 at 3.16 and 2 at 3.38 Å) and 2 Al at 3.38 Å", "Pt1 and Pt2": "4 Ga at 2.52 Å, 4 Pt at 2.90 Å and 4 Y at 3.41 Å [distorted cuboctahedron]", "Pt3": "3 Ga (1 at 2.46 and 2 at 2.54 Å), 2 Al at 2.54 Å and 4 Y at 3.14 Å", "Ga1": "4 Pt at 2.54 Å, 4 Al at 2.90 Å and 4 Y at 3.38 Å [distorted cuboctahedron]", "Ga2": "5 Pt (1 at 2.46 and 4 at 2.52 Å) and 4 Y at 3.16 Å", "Al": "4 Pt at 2.54 Å, 4 Ga at 2.90 Å and 4 Y at 3.38 Å [distorted cuboctahedron]"}, "lowest_mixture_of_other_formulas": [{"formula": "Y4Pt7Ga6", "space_group": "Im-3m", "share_of_atoms": 0.756, "formation_energy_eV_per_atom": -1.127, "structure_is_from": "our own calculations"}, {"formula": "Pt2Al3", "space_group": "P-3m1", "share_of_atoms": 0.167, "formation_energy_eV_per_atom": -1.083, "structure_is_from": "the Materials Project"}, {"formula": "YPtGa2", "space_group": "Cmcm", "share_of_atoms": 0.044, "formation_energy_eV_per_atom": -1.015, "structure_is_by_analogy": true}, {"formula": "YPtGa", "space_group": "Pnma", "share_of_atoms": 0.033, "formation_energy_eV_per_atom": -1.203, "structure_is_from": "the Materials Project"}], "energy_above_that_mixture_meV_per_atom": 28}, "notes_on_the_results": {"notes": ["No lower state came from starting with parallel or opposed spins."]}, "run_times": {"relaxation_and_ground_state": ["The learned potential PET-MAD, first guess at the structure, which DFT may not use (10 atoms): 13 s on 4 vCPUs (Intel Xeon).", "Our DFT code, r²SCAN single point, 8 runs (10 atoms): from 9 s (216 k-points, light settings) to 25 s (196 k-points, spin-polarised, light settings) on 4 vCPUs (AMD EPYC), summing to 2.3 min.", "Our DFT code, r²SCAN single point, 4 runs (20 atoms, spin-polarised, light settings): from 15 s (98 k-points) to 28 s (108 k-points) on 16 vCPUs (AMD EPYC), summing to 86 s.", "Our DFT code, r²SCAN relaxation (10 atoms, 200 k-points, 6 steps): 30 s on 4 vCPUs (AMD EPYC).", "Our DFT code, r²SCAN single point with band energies (10 atoms, 256 k-points, bands at 126 k-points): 12 s on 16 vCPUs (AMD EPYC).", "Our DFT code, r²SCAN single point with density of states (10 atoms, 147 k-points, 1,176-point k-mesh for the density of states): 27 s on 4 vCPUs (AMD EPYC).", "Our DFT code, r²SCAN+SOC single point with density of states (10 atoms, 147 k-points, 1,176-point k-mesh for the density of states): 34 s on 16 vCPUs (AMD EPYC).", "Together these used 49 vCPU-minutes."]}}